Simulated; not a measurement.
{"material": "AuCu₃ on Si(110)", "family": "metallic compounds on silicon and germanium", "design": {"semiconductor": "Si", "face": "(110)", "contact": "AuCu3"}, "name": "AuCu₃ on Si(110)", "semiconductor": "Si", "semiconductor_face": "(110)", "contact": "AuCu3", "contact_structure": "relaxed from COD 9013496", "contact_space_group": "Pm-3m", "spin": "none, so any magnetic order is left out", "terminating_element": null, "segregated_element": null, "method": "Periodic cells of alternating semiconductor and contact, each with two interfaces and its own orientation of the contact, which takes the strain. The learned potential PET-MAD chose each cell's endings and arrangement. Our DFT code then relaxed all but the semiconductor's middle in r²SCAN (PAW, 480 eV). A barrier joins r²SCAN's Fermi level to the bulk's HSE06 band edges through the electrostatic potential in that middle, with spin–orbit coupling in the valence edge. It and the interface energy are means of the cell's two interfaces. The interface energy is against the bulk semiconductor and the strained contact, whose strain energy is the learned potential's, at the chemical potentials given, which are in the middle of any range that is left free, and against the pure element for any added atoms. That with no reservoir has each cell at the potentials that favour it least, of those that the two crystals allow. A relaxation has settled once its forces are under 0.12 eV/Å and the next step promises under 0.03 eV, or once they are under 0.35 eV/Å and two steps have gained under 0.03 eV.", "check_against_measurements": {"summary": "This method failed its comparison with measurements on such contacts. Against published barriers of 12 compound contacts on Si and Ge, half of them sputtered nitrides and most with one reading, it was 0.30 eV off (root mean square). The difference between two contacts was 0.36 eV off, which is worse than the 0.26 eV of predicting none, and had the right sign in only 7 of 18 pairs that differ by 0.2 eV or more. Three of the nitrides, including the worst miss, had an amorphous layer at the interface, which the calculation lacks, but it fails without them too. SiGe and interface energies are unchecked. So these values are this method's, and aren't known to be a real contact's.", "properties": {}}, "notes": ["every interface is clean and at 0 K; the search lets the outer 3 to 4 Å of each crystal mix, which for a reactive metal can take up most or all of the contact, as that may be only 11 Å thick", "the search is short and can miss the lowest arrangement, and the barriers have no image lowering or band bending", "the k-mesh is shifted to leave out the zone's centre, so states at a band's very edge aren't sampled; a negative barrier means that the Fermi level lies in the band, and its size is rough", "VASP supplied the band edges' small steps from the k-mesh to the true extrema, and the spin–orbit shift"], "electron_barrier_eV": 0.58, "hole_barrier_eV": 0.54, "hse06_band_gap_eV": 1.12, "interface_energy_J_per_m2": 0.83, "interface_energy_with_no_reservoir_J_per_m2": 0.86, "values_are": "means over the cells", "cells_without_a_result": 0, "barrier_standard_error_eV": 0.07, "barrier_standard_error_is": "from the 0.14 eV by which such a contact's cells usually scatter", "chemical_potentials_against_the_elements_eV": {"Si": 0.0, "Au": -0.08, "Cu": -0.03}, "cells": [{"contact_face": "(100)", "contact_strains_percent": [3.0, -2.9], "area_angstrom2": 83.7, "formula": "Au25Cu59Si104", "electron_barrier_eV": 0.62, "hole_barrier_eV": 0.5, "interface_energy_J_per_m2": 0.82, "k_mesh": [4, 4, 1], "largest_force_eV_per_angstrom": 0.026, "relaxation_settled": true, "thickest_mixed_layer_angstrom": 0.0, "contact_atoms": 84, "contact_atoms_over_3.6_angstrom_from_the_semiconductors": 60, "structure_from_the_learned_potential": {"lattice_angstrom": [[7.693, 0.0, 0.0], [0.0, 10.879, 0.0], [1.908, -4.55, 38.555]], "species": ["Cu", "Cu", "Cu", "Cu", "Cu", "Cu", "Cu", "Cu", "Cu", "Cu", "Cu", "Cu", "Cu", "Cu", "Cu", "Au", "Cu", "Cu", "Au", "Au", "Au", "Au", "Au", "Au", "Si", "Si", "Si", "Si", "Si", "Si", "Si", "Si", "Si", "Si", "Si", "Si", "Si", "Si", "Si", "Si", "Si", "Si", "Si", "Si", "Si", "Si", "Si", "Si", "Si", "Si", "Si", "Si", "Si", "Si", "Si", "Si", "Si", "Si", "Si", "Si", "Si", "Si", "Si", "Si", "Si", "Si", "Si", "Si", "Si", "Si", "Si", "Si", "Si", "Si", "Si", "Si", "Si", "Si", "Si", "Si", "Si", "Si", "Si", "Si", "Si", "Si", "Si", "Si", "Si", "Si", "Si", "Si", "Si", "Si", "Si", "Si", "Si", "Si", "Si", "Si", "Si", "Si", "Si", "Si", "Si", "Si", "Si", "Si", "Si", "Si", "Si", "Si", "Si", "Si", "Si", "Si", "Si", "Si", "Si", "Si", "Si", "Si", "Si", "Si", "Si", "Si", "Si", "Si", "Au", "Au", "Au", "Au", "Cu", "Cu", "Cu", "Cu", "Au", "Au", "Cu", "Cu", "Cu", "Cu", "Cu", "Cu", "Cu", "Cu", "Cu", "Cu", "Cu", "Cu", "Cu", "Cu", "Cu", "Au", "Cu", "Au", "Cu", "Au", "Cu", "Au", "Cu", "Au", "Cu", "Au", "Cu", "Cu", "Cu", "Cu", "Cu", "Cu", "Cu", "Cu", "Cu", "Cu", "Cu", "Cu", "Cu", "Au", "Cu", "Au", "Cu", "Au", "Cu", "Au", "Cu", "Au", "Cu", "Au"], "cartesian_positions_angstrom": [[4.824, 0.693, -15.622], [0.957, 0.688, -15.62], [6.772, 2.541, -15.583], [6.705, 9.72, -15.577], [2.848, 9.744, -15.552], [2.936, 2.518, -15.559], [2.892, 6.129, -15.476], [6.738, 6.129, -15.47], [0.988, 4.393, -15.473], [4.794, 7.865, -15.467], [4.828, 4.385, -15.463], [0.954, 7.872, -15.457], [6.738, 0.693, -13.799], [6.701, 7.944, -13.719], [6.776, 4.314, -13.722], [1.011, 2.442, -13.738], [2.847, 7.932, -13.716], [2.937, 4.327, -13.718], [4.773, 9.822, -13.734], [4.891, 2.43, -13.698], [0.892, 9.833, -13.694], [4.82, 6.135, -13.317], [0.962, 6.12, -13.317], [2.889, 0.692, -12.773], [0.243, 4.277, -11.606], [5.548, 7.981, -11.605], [4.065, 4.336, -11.576], [1.727, 7.924, -11.575], [5.951, 2.928, -11.54], [7.533, 9.33, -11.536], [2.165, 2.846, -11.537], [3.627, 9.412, -11.537], [5.792, 1.379, -9.727], [7.688, 10.877, -9.724], [1.944, 1.373, -9.672], [3.845, 10.88, -9.67], [5.773, 6.798, -9.576], [0.018, 5.457, -9.575], [1.932, 6.787, -9.541], [3.859, 5.468, -9.539], [5.764, 2.684, -7.729], [0.02, 9.57, -7.728], [1.906, 2.697, -7.703], [3.877, 9.555, -7.702], [5.799, 8.196, -7.691], [7.678, 4.058, -7.691], [1.942, 8.209, -7.683], [3.84, 4.044, -7.682], [5.776, 6.81, -5.779], [5.773, 1.361, -5.776], [1.927, 6.808, -5.779], [1.926, 1.36, -5.768], [0.003, 0.007, -5.773], [-0.0, 5.439, -5.775], [3.852, 0.007, -5.765], [3.852, 5.439, -5.775], [0.0, 9.519, -3.846], [0.0, 4.08, -3.846], [3.846, 9.519, -3.846], [3.846, 4.08, -3.846], [1.923, 2.72, -3.846], [1.923, 8.159, -3.846], [5.77, 2.72, -3.846], [5.77, 8.159, -3.846], [1.923, 1.36, -1.923], [1.923, 6.8, -1.923], [5.77, 1.36, -1.923], [5.77, 6.8, -1.923], [3.846, 5.44, -1.923], [3.846, 0.0, -1.923], [0.0, 5.44, -1.923], [0.0, 0.0, -1.923], [3.846, 4.08, 0.0], [3.846, 9.519, 0.0], [0.0, 4.08, 0.0], [0.0, 9.519, 0.0], [5.77, 8.159, 0.0], [5.77, 2.72, 0.0], [1.923, 8.159, 0.0], [1.923, 2.72, 0.0], [5.77, 6.8, 1.923], [5.77, 1.36, 1.923], [1.923, 6.8, 1.923], [1.923, 1.36, 1.923], [0.0, 0.0, 1.923], [0.0, 5.44, 1.923], [3.846, 0.0, 1.923], [3.846, 5.44, 1.923], [0.0, 9.519, 3.846], [0.0, 4.08, 3.846], [3.846, 9.519, 3.846], [3.846, 4.08, 3.846], [1.923, 2.72, 3.846], [1.923, 8.159, 3.846], [5.77, 2.72, 3.846], [5.77, 8.159, 3.846], [1.924, 1.355, 5.77], [1.915, 6.803, 5.776], [5.771, 1.355, 5.77], [5.762, 6.803, 5.776], [3.838, 5.441, 5.772], [3.847, -0.007, 5.777], [-0.009, 5.441, 5.772], [0.0, -0.007, 5.777], [3.844, 4.073, 7.689], [-0.003, 4.073, 7.689], [5.759, 2.715, 7.692], [1.912, 2.715, 7.692], [-0.011, 9.516, 7.71], [3.836, 9.516, 7.71], [5.765, 8.153, 7.711], [1.919, 8.153, 7.711], [0.065, 5.427, 9.617], [3.911, 5.427, 9.616], [7.608, 0.02, 9.624], [3.761, 0.02, 9.624], [5.834, 6.763, 9.623], [1.987, 6.763, 9.623], [1.837, 1.355, 9.618], [5.684, 1.355, 9.618], [0.017, 9.534, 11.521], [3.864, 9.534, 11.521], [1.877, 8.118, 11.523], [5.723, 8.118, 11.523], [3.813, 4.084, 11.539], [7.66, 4.084, 11.539], [5.779, 2.698, 11.539], [1.932, 2.698, 11.539], [2.969, 5.277, 13.537], [6.815, 5.277, 13.537], [2.778, 1.507, 13.535], [6.625, 1.508, 13.535], [0.867, 10.637, 13.601], [4.713, 10.637, 13.601], [1.034, 7.021, 13.611], [4.88, 7.021, 13.612], [2.874, 8.828, 13.714], [6.721, 8.828, 13.714], [4.796, 3.394, 13.699], [0.95, 3.394, 13.699], [6.719, 3.396, 15.456], [2.872, 3.396, 15.456], [0.908, 1.561, 15.477], [4.754, 1.561, 15.476], [0.993, 5.224, 15.487], [4.84, 5.223, 15.487], [2.892, 6.992, 15.528], [6.737, 6.992, 15.528], [6.699, 10.663, 15.52], [2.852, 10.663, 15.521], [4.797, 8.827, 15.56], [0.951, 8.827, 15.56], [0.959, 7.003, 17.42], [6.736, 5.187, 17.386], [0.951, 3.391, 17.344], [6.707, 1.596, 17.367], [0.945, 10.659, 17.397], [6.723, 8.83, 17.409], [4.806, 7.003, 17.418], [2.888, 5.187, 17.385], [4.797, 3.391, 17.344], [2.861, 1.597, 17.367], [4.791, 10.659, 17.397], [2.875, 8.83, 17.41], [6.722, 7.006, 19.279], [0.954, 5.172, 19.269], [6.716, 3.373, 19.26], [0.948, 1.595, 19.258], [6.719, 10.674, 19.259], [0.956, 8.851, 19.274], [2.88, 7.004, 19.279], [4.799, 5.175, 19.266], [2.872, 3.376, 19.261], [4.794, 1.595, 19.26], [2.874, 10.676, 19.259], [4.804, 8.847, 19.271], [0.954, 7.015, 21.1], [6.707, 5.163, 21.14], [0.946, 3.361, 21.165], [6.722, 1.578, 21.16], [0.959, 10.679, 21.155], [6.733, 8.872, 21.138], [4.8, 7.016, 21.133], [2.868, 5.163, 21.146], [4.795, 3.365, 21.171], [2.876, 1.584, 21.16], [4.804, 10.675, 21.16], [2.894, 8.871, 21.133]]}, "structure_relaxed_in_r2scan": {"lattice_angstrom": [[7.693, 0.0, 0.0], [0.0, 10.879, 0.0], [1.916, -4.586, 38.532]], "species": ["Cu", "Cu", "Cu", "Cu", "Cu", "Cu", "Cu", "Cu", "Cu", "Cu", "Cu", "Cu", "Cu", "Cu", "Cu", "Au", "Cu", "Cu", "Au", "Au", "Au", "Au", "Au", "Au", "Si", "Si", "Si", "Si", "Si", "Si", "Si", "Si", "Si", "Si", "Si", "Si", "Si", "Si", "Si", "Si", "Si", "Si", "Si", "Si", "Si", "Si", "Si", "Si", "Si", "Si", "Si", "Si", "Si", "Si", "Si", "Si", "Si", "Si", "Si", "Si", "Si", "Si", "Si", "Si", "Si", "Si", "Si", "Si", "Si", "Si", "Si", "Si", "Si", "Si", "Si", "Si", "Si", "Si", "Si", "Si", "Si", "Si", "Si", "Si", "Si", "Si", "Si", "Si", "Si", "Si", "Si", "Si", "Si", "Si", "Si", "Si", "Si", "Si", "Si", "Si", "Si", "Si", "Si", "Si", "Si", "Si", "Si", "Si", "Si", "Si", "Si", "Si", "Si", "Si", "Si", "Si", "Si", "Si", "Si", "Si", "Si", "Si", "Si", "Si", "Si", "Si", "Si", "Si", "Au", "Au", "Au", "Au", "Cu", "Cu", "Cu", "Cu", "Au", "Au", "Cu", "Cu", "Cu", "Cu", "Cu", "Cu", "Cu", "Cu", "Cu", "Cu", "Cu", "Cu", "Cu", "Cu", "Cu", "Au", "Cu", "Au", "Cu", "Au", "Cu", "Au", "Cu", "Au", "Cu", "Au", "Cu", "Cu", "Cu", "Cu", "Cu", "Cu", "Cu", "Cu", "Cu", "Cu", "Cu", "Cu", "Cu", "Au", "Cu", "Au", "Cu", "Au", "Cu", "Au", "Cu", "Au", "Cu", "Au"], "cartesian_positions_angstrom": [[4.831, 0.724, -15.637], [0.948, 0.709, -15.639], [6.766, 2.558, -15.574], [6.698, 9.742, -15.565], [2.831, 9.753, -15.548], [2.937, 2.551, -15.562], [2.884, 6.148, -15.475], [6.73, 6.145, -15.47], [0.982, 4.406, -15.47], [4.788, 7.882, -15.456], [4.82, 4.4, -15.464], [0.948, 7.891, -15.45], [6.728, 0.714, -13.756], [6.684, 7.958, -13.726], [6.783, 4.33, -13.733], [1.028, 2.438, -13.744], [2.826, 7.943, -13.718], [2.944, 4.349, -13.724], [4.752, 9.857, -13.746], [4.884, 2.438, -13.692], [0.877, 9.867, -13.692], [4.816, 6.144, -13.28], [0.953, 6.126, -13.28], [2.885, 0.696, -12.718], [0.24, 4.256, -11.613], [5.546, 7.977, -11.6], [4.064, 4.325, -11.579], [1.724, 7.904, -11.566], [5.944, 2.901, -11.527], [7.544, 9.325, -11.537], [2.165, 2.838, -11.522], [3.626, 9.396, -11.541], [5.786, 1.359, -9.724], [7.69, 10.868, -9.727], [1.942, 1.369, -9.661], [3.839, 10.861, -9.668], [5.776, 6.791, -9.574], [0.016, 5.437, -9.576], [1.933, 6.769, -9.535], [3.864, 5.455, -9.536], [5.76, 2.669, -7.732], [0.023, 9.565, -7.734], [1.903, 2.691, -7.698], [3.878, 9.543, -7.702], [5.804, 8.191, -7.692], [7.671, 4.044, -7.692], [1.943, 8.201, -7.684], [3.84, 4.031, -7.683], [5.776, 6.804, -5.78], [5.774, 1.356, -5.775], [1.926, 6.804, -5.78], [1.924, 1.354, -5.765], [0.004, 0.002, -5.775], [-0.001, 5.434, -5.78], [3.853, 0.004, -5.766], [3.85, 5.434, -5.78], [0.0, 9.519, -3.846], [0.0, 4.08, -3.846], [3.846, 9.519, -3.846], [3.846, 4.08, -3.846], [1.923, 2.72, -3.846], [1.923, 8.159, -3.846], [5.77, 2.72, -3.846], [5.77, 8.159, -3.846], [1.923, 1.36, -1.923], [1.923, 6.8, -1.923], [5.77, 1.36, -1.923], [5.77, 6.8, -1.923], [3.846, 5.44, -1.923], [3.846, 0.0, -1.923], [0.0, 5.44, -1.923], [0.0, 0.0, -1.923], [3.846, 4.08, 0.0], [3.846, 9.519, 0.0], [0.0, 4.08, 0.0], [0.0, 9.519, 0.0], [5.77, 8.159, 0.0], [5.77, 2.72, 0.0], [1.923, 8.159, 0.0], [1.923, 2.72, 0.0], [5.77, 6.8, 1.923], [5.77, 1.36, 1.923], [1.923, 6.8, 1.923], [1.923, 1.36, 1.923], [0.0, 0.0, 1.923], [0.0, 5.44, 1.923], [3.846, 0.0, 1.923], [3.846, 5.44, 1.923], [0.0, 9.519, 3.846], [0.0, 4.08, 3.846], [3.846, 9.519, 3.846], [3.846, 4.08, 3.846], [1.923, 2.72, 3.846], [1.923, 8.159, 3.846], [5.77, 2.72, 3.846], [5.77, 8.159, 3.846], [1.926, 1.358, 5.774], [1.913, 6.806, 5.78], [5.773, 1.358, 5.773], [5.76, 6.806, 5.78], [3.836, 5.445, 5.772], [3.849, -0.004, 5.777], [-0.01, 5.445, 5.772], [0.003, -0.004, 5.777], [3.844, 4.082, 7.694], [-0.003, 4.083, 7.694], [5.76, 2.726, 7.692], [1.914, 2.726, 7.694], [-0.01, 9.522, 7.712], [3.836, 9.522, 7.71], [5.767, 8.161, 7.716], [1.92, 8.161, 7.716], [0.072, 5.437, 9.621], [3.919, 5.438, 9.619], [7.606, 0.034, 9.617], [3.759, 0.035, 9.614], [5.838, 6.776, 9.628], [1.992, 6.775, 9.628], [1.834, 1.37, 9.616], [5.68, 1.37, 9.613], [0.007, 9.547, 11.513], [3.853, 9.547, 11.508], [1.888, 8.159, 11.516], [5.732, 8.159, 11.516], [3.813, 4.096, 11.533], [7.658, 4.093, 11.535], [5.786, 2.703, 11.536], [1.942, 2.704, 11.538], [2.991, 5.29, 13.532], [6.839, 5.287, 13.535], [2.76, 1.496, 13.528], [6.604, 1.496, 13.527], [0.849, 10.643, 13.6], [4.699, 10.641, 13.598], [1.057, 7.017, 13.603], [4.904, 7.016, 13.598], [2.882, 8.823, 13.74], [6.728, 8.82, 13.741], [4.801, 3.399, 13.703], [0.956, 3.396, 13.705], [6.722, 3.394, 15.453], [2.875, 3.395, 15.452], [0.912, 1.571, 15.472], [4.758, 1.572, 15.472], [0.991, 5.215, 15.493], [4.837, 5.212, 15.492], [2.883, 6.988, 15.537], [6.727, 6.986, 15.539], [6.722, 10.665, 15.527], [2.877, 10.665, 15.529], [4.801, 8.822, 15.567], [0.955, 8.823, 15.568], [0.952, 6.999, 17.42], [6.726, 5.182, 17.388], [0.95, 3.387, 17.335], [6.716, 1.589, 17.365], [0.958, 10.656, 17.388], [6.725, 8.828, 17.411], [4.798, 7.0, 17.415], [2.879, 5.184, 17.385], [4.798, 3.387, 17.337], [2.872, 1.593, 17.365], [4.802, 10.656, 17.389], [2.878, 8.827, 17.413], [6.727, 6.992, 19.272], [0.952, 5.158, 19.264], [6.714, 3.364, 19.25], [0.949, 1.589, 19.249], [6.724, 10.674, 19.25], [0.958, 8.846, 19.26], [2.888, 6.99, 19.273], [4.797, 5.166, 19.264], [2.868, 3.368, 19.251], [4.796, 1.59, 19.249], [2.878, 10.678, 19.25], [4.805, 8.841, 19.26], [0.956, 7.006, 21.083], [6.715, 5.146, 21.13], [0.954, 3.352, 21.152], [6.723, 1.571, 21.148], [0.954, 10.666, 21.138], [6.728, 8.865, 21.112], [4.802, 7.005, 21.113], [2.875, 5.146, 21.132], [4.802, 3.353, 21.155], [2.876, 1.574, 21.148], [4.798, 10.666, 21.138], [2.887, 8.865, 21.11]]}}, {"contact_face": "(110)", "contact_strains_percent": [3.0, 3.0], "area_angstrom2": 41.8, "formula": "Au12Cu30Si50", "electron_barrier_eV": 0.61, "hole_barrier_eV": 0.51, "interface_energy_J_per_m2": 0.77, "rough_electron_barriers_at_the_semiconductors_upper_and_lower_faces_from_the_field_in_its_middle_eV": [0.54, 0.68], "k_mesh": [4, 4, 1], "largest_force_eV_per_angstrom": 0.027, "relaxation_settled": true, "thickest_mixed_layer_angstrom": 0.0, "contact_atoms": 42, "contact_atoms_over_3.6_angstrom_from_the_semiconductors": 28, "structure_from_the_learned_potential": {"lattice_angstrom": [[3.846, 5.44, 0.0], [-3.846, 5.44, 0.0], [-2.899, -0.747, 37.736]], "species": ["Cu", "Cu", "Au", "Au", "Cu", "Cu", "Cu", "Cu", "Au", "Au", "Si", "Si", "Si", "Si", "Si", "Si", "Si", "Si", "Si", "Si", "Si", "Si", "Si", "Si", "Si", "Si", "Si", "Si", "Si", "Si", "Si", "Si", "Si", "Si", "Si", "Si", "Si", "Si", "Si", "Si", "Si", "Si", "Si", "Si", "Si", "Si", "Si", "Si", "Si", "Si", "Si", "Si", "Si", "Si", "Si", "Si", "Si", "Si", "Si", "Si", "Au", "Au", "Cu", "Cu", "Cu", "Cu", "Cu", "Cu", "Cu", "Cu", "Au", "Au", "Cu", "Cu", "Cu", "Cu", "Cu", "Cu", "Au", "Au", "Cu", "Cu", "Cu", "Cu", "Cu", "Cu", "Au", "Au", "Cu", "Cu", "Cu", "Cu"], "cartesian_positions_angstrom": [[-2.885, 6.121, -15.218], [0.961, 6.121, -15.218], [0.966, 8.842, -15.131], [0.966, 3.402, -15.131], [-0.91, 4.746, -13.858], [2.936, 4.746, -13.858], [-1.005, 2.055, -13.866], [-1.005, 7.495, -13.865], [-2.882, 6.126, -12.679], [0.965, 6.126, -12.679], [-1.916, 8.162, -11.623], [1.931, 8.162, -11.623], [0.017, 9.535, -11.615], [0.017, 4.095, -11.615], [1.938, 6.816, -9.648], [-1.908, 6.816, -9.648], [0.001, 10.882, -9.646], [0.001, 5.442, -9.646], [-1.917, 2.729, -7.704], [1.929, 2.729, -7.704], [0.006, 4.091, -7.701], [0.006, 9.53, -7.702], [-1.92, 6.807, -5.778], [1.927, 6.807, -5.778], [-3.844, 5.442, -5.771], [0.002, 5.443, -5.771], [0.0, 9.519, -3.846], [0.0, 4.08, -3.846], [1.923, 2.72, -3.846], [-1.923, 2.72, -3.846], [-1.923, 6.8, -1.923], [1.923, 6.8, -1.923], [-3.846, 5.44, -1.923], [0.0, 5.44, -1.923], [0.0, 9.519, 0.0], [0.0, 4.08, 0.0], [-1.923, 8.159, 0.0], [-1.923, 2.72, 0.0], [-1.923, 6.8, 1.923], [1.923, 6.8, 1.923], [-3.846, 5.44, 1.923], [0.0, 5.44, 1.923], [0.0, 9.519, 3.846], [0.0, 4.08, 3.846], [-1.923, 8.159, 3.846], [-1.923, 2.72, 3.846], [-1.927, 6.808, 5.793], [1.919, 6.808, 5.793], [-3.851, 5.446, 5.756], [-0.004, 5.445, 5.756], [-0.006, 9.512, 7.656], [-0.006, 4.072, 7.656], [-1.93, 8.155, 7.745], [1.916, 8.155, 7.745], [-0.008, 10.908, 9.535], [-0.008, 5.468, 9.535], [1.916, 6.83, 9.739], [-1.931, 6.83, 9.739], [-0.014, 9.491, 11.38], [-0.014, 4.052, 11.381], [-1.936, 7.978, 11.912], [1.911, 7.978, 11.912], [1.91, 5.312, 12.254], [-1.937, 5.312, 12.254], [-0.012, 1.268, 13.432], [-0.012, 6.709, 13.433], [-0.009, 9.366, 13.657], [-0.009, 3.923, 13.658], [-1.933, 8.056, 14.718], [1.912, 8.056, 14.718], [1.913, 5.38, 14.84], [-1.932, 5.38, 14.84], [-0.011, 9.461, 16.141], [-0.01, 1.327, 16.068], [-0.011, 4.021, 16.142], [-0.01, 6.766, 16.068], [1.911, 5.383, 17.401], [-1.936, 5.383, 17.401], [-1.934, 8.094, 17.378], [1.913, 8.094, 17.378], [-0.011, 6.744, 18.686], [-0.011, 9.441, 18.71], [-0.011, 1.304, 18.685], [-0.011, 4.001, 18.711], [-1.937, 8.094, 19.989], [1.91, 8.094, 19.989], [-1.934, 5.376, 19.97], [1.913, 5.376, 19.97], [-0.018, 4.007, 21.307], [-0.005, 6.747, 21.296], [-0.018, 9.447, 21.307], [-0.005, 1.307, 21.296]]}, "structure_relaxed_in_r2scan": {"lattice_angstrom": [[3.846, 5.44, 0.0], [-3.846, 5.44, 0.0], [-2.904, -0.736, 37.674]], "species": ["Cu", "Cu", "Au", "Au", "Cu", "Cu", "Cu", "Cu", "Au", "Au", "Si", "Si", "Si", "Si", "Si", "Si", "Si", "Si", "Si", "Si", "Si", "Si", "Si", "Si", "Si", "Si", "Si", "Si", "Si", "Si", "Si", "Si", "Si", "Si", "Si", "Si", "Si", "Si", "Si", "Si", "Si", "Si", "Si", "Si", "Si", "Si", "Si", "Si", "Si", "Si", "Si", "Si", "Si", "Si", "Si", "Si", "Si", "Si", "Si", "Si", "Au", "Au", "Cu", "Cu", "Cu", "Cu", "Cu", "Cu", "Cu", "Cu", "Au", "Au", "Cu", "Cu", "Cu", "Cu", "Cu", "Cu", "Au", "Au", "Cu", "Cu", "Cu", "Cu", "Cu", "Cu", "Au", "Au", "Cu", "Cu", "Cu", "Cu"], "cartesian_positions_angstrom": [[-2.888, 6.122, -15.207], [0.959, 6.122, -15.207], [0.959, 8.84, -15.119], [0.959, 3.4, -15.119], [-0.918, 4.748, -13.844], [2.928, 4.748, -13.844], [-1.012, 2.046, -13.868], [-1.012, 7.485, -13.868], [-2.881, 6.119, -12.664], [0.966, 6.119, -12.664], [-1.927, 8.153, -11.622], [1.92, 8.153, -11.622], [0.027, 9.538, -11.597], [0.027, 4.099, -11.597], [1.938, 6.809, -9.627], [-1.909, 6.809, -9.628], [0.005, 10.885, -9.615], [0.005, 5.445, -9.615], [-1.916, 2.725, -7.7], [1.93, 2.725, -7.7], [0.006, 4.084, -7.694], [0.006, 9.524, -7.694], [-1.92, 6.805, -5.775], [1.926, 6.805, -5.775], [-3.844, 5.44, -5.771], [0.003, 5.44, -5.771], [0.0, 9.519, -3.846], [0.0, 4.08, -3.846], [1.923, 2.72, -3.846], [-1.923, 2.72, -3.846], [-1.923, 6.8, -1.923], [1.923, 6.8, -1.923], [-3.846, 5.44, -1.923], [0.0, 5.44, -1.923], [0.0, 9.519, 0.0], [0.0, 4.08, 0.0], [-1.923, 8.159, 0.0], [-1.923, 2.72, 0.0], [-1.923, 6.8, 1.923], [1.923, 6.8, 1.923], [-3.846, 5.44, 1.923], [0.0, 5.44, 1.923], [0.0, 9.519, 3.846], [0.0, 4.08, 3.846], [-1.923, 8.159, 3.846], [-1.923, 2.72, 3.846], [-1.925, 6.808, 5.792], [1.921, 6.808, 5.792], [-3.848, 5.446, 5.753], [-0.002, 5.446, 5.753], [-0.004, 9.511, 7.649], [-0.004, 4.072, 7.649], [-1.928, 8.157, 7.74], [1.919, 8.157, 7.74], [-0.004, 10.906, 9.532], [-0.004, 5.467, 9.531], [1.918, 6.83, 9.722], [-1.929, 6.83, 9.722], [-0.006, 9.497, 11.396], [-0.006, 4.058, 11.396], [-1.931, 7.974, 11.897], [1.916, 7.974, 11.897], [1.917, 5.288, 12.289], [-1.93, 5.288, 12.289], [-0.008, 1.28, 13.443], [-0.008, 6.72, 13.443], [-0.009, 9.364, 13.673], [-0.009, 3.924, 13.673], [-1.932, 8.064, 14.696], [1.914, 8.064, 14.696], [1.913, 5.398, 14.855], [-1.934, 5.398, 14.855], [-0.009, 9.471, 16.155], [-0.015, 1.331, 16.082], [-0.009, 4.031, 16.155], [-0.015, 6.771, 16.082], [1.911, 5.38, 17.392], [-1.935, 5.38, 17.392], [-1.935, 8.093, 17.364], [1.912, 8.093, 17.364], [-0.024, 6.756, 18.67], [-0.003, 9.427, 18.712], [-0.024, 1.316, 18.67], [-0.003, 3.987, 18.712], [-1.938, 8.096, 19.952], [1.908, 8.096, 19.952], [-1.937, 5.38, 19.93], [1.909, 5.38, 19.93], [-0.037, 4.03, 21.272], [0.0, 6.744, 21.248], [-0.037, 9.47, 21.272], [0.0, 1.305, 21.248]]}}, {"contact_face": "(100)", "contact_strains_percent": [3.0, -2.9], "area_angstrom2": 83.7, "formula": "Au24Cu62Si104", "electron_barrier_eV": 0.49, "hole_barrier_eV": 0.63, "interface_energy_J_per_m2": 0.83, "rough_electron_barriers_at_the_semiconductors_upper_and_lower_faces_from_the_field_in_its_middle_eV": [0.42, 0.56], "k_mesh": [6, 2, 1], "largest_force_eV_per_angstrom": 0.046, "relaxation_settled": true, "thickest_mixed_layer_angstrom": 0.0, "contact_atoms": 86, "contact_atoms_over_3.6_angstrom_from_the_semiconductors": 60, "structure_from_the_learned_potential": {"lattice_angstrom": [[0.0, 5.44, 0.0], [-15.386, 0.0, 0.0], [1.815, 2.613, 38.67]], "species": ["Cu", "Cu", "Cu", "Cu", "Cu", "Cu", "Cu", "Cu", "Cu", "Cu", "Cu", "Cu", "Cu", "Cu", "Au", "Au", "Au", "Au", "Au", "Cu", "Au", "Cu", "Cu", "Cu", "Si", "Si", "Si", "Si", "Si", "Si", "Si", "Si", "Si", "Si", "Si", "Si", "Si", "Si", "Si", "Si", "Si", "Si", "Si", "Si", "Si", "Si", "Si", "Si", "Si", "Si", "Si", "Si", "Si", "Si", "Si", "Si", "Si", "Si", "Si", "Si", "Si", "Si", "Si", "Si", "Si", "Si", "Si", "Si", "Si", "Si", "Si", "Si", "Si", "Si", "Si", "Si", "Si", "Si", "Si", "Si", "Si", "Si", "Si", "Si", "Si", "Si", "Si", "Si", "Si", "Si", "Si", "Si", "Si", "Si", "Si", "Si", "Si", "Si", "Si", "Si", "Si", "Si", "Si", "Si", "Si", "Si", "Si", "Si", "Si", "Si", "Si", "Si", "Si", "Si", "Si", "Si", "Si", "Si", "Si", "Si", "Si", "Si", "Si", "Si", "Si", "Si", "Si", "Si", "Cu", "Cu", "Cu", "Au", "Cu", "Au", "Au", "Au", "Cu", "Au", "Cu", "Au", "Cu", "Cu", "Cu", "Cu", "Cu", "Cu", "Cu", "Cu", "Cu", "Cu", "Cu", "Cu", "Cu", "Cu", "Cu", "Au", "Cu", "Au", "Cu", "Au", "Cu", "Au", "Cu", "Au", "Cu", "Au", "Cu", "Cu", "Cu", "Cu", "Cu", "Cu", "Cu", "Cu", "Cu", "Cu", "Cu", "Cu", "Cu", "Au", "Cu", "Au", "Cu", "Au", "Cu", "Au", "Cu", "Au", "Cu", "Au"], "cartesian_positions_angstrom": [[-3.0, 0.762, -15.668], [-8.101, 0.774, -15.67], [-10.674, 0.751, -15.666], [-13.238, 0.726, -15.63], [-0.443, 0.586, -15.546], [-5.536, 0.913, -15.535], [-5.563, 3.574, -15.512], [-13.198, 3.494, -15.516], [-0.415, 3.383, -15.502], [-8.148, 3.441, -15.51], [-2.978, 3.47, -15.498], [-10.659, 3.447, -15.507], [-14.544, 4.754, -13.766], [-6.805, 2.234, -13.733], [-1.82, 1.794, -13.663], [-4.131, 5.088, -13.658], [-14.406, 1.932, -13.661], [-6.966, 5.043, -13.663], [-11.915, 5.142, -13.657], [-4.378, 2.311, -13.605], [-9.389, 1.65, -13.623], [-11.882, 2.398, -13.528], [-1.569, 4.565, -13.509], [-9.448, 4.374, -13.421], [-5.76, 2.632, -11.607], [-15.367, 4.189, -11.607], [-13.457, 2.754, -11.548], [-7.663, 4.062, -11.539], [-11.51, 4.097, -11.514], [-3.86, 4.055, -11.507], [-1.891, 2.792, -11.483], [-9.607, 2.724, -11.48], [-5.764, 1.348, -9.638], [-15.37, 0.031, -9.634], [-13.461, 1.382, -9.63], [-7.672, 5.434, -9.622], [-1.91, 1.36, -9.617], [-3.844, 0.016, -9.616], [-11.546, 0.029, -9.606], [-9.598, 1.335, -9.595], [-5.763, 2.719, -7.713], [-15.379, 4.093, -7.712], [-13.458, 2.732, -7.699], [-1.917, 2.727, -7.695], [-9.61, 2.723, -7.687], [-3.84, 4.085, -7.696], [-11.534, 4.088, -7.692], [-7.685, 4.078, -7.696], [-13.461, 1.365, -5.775], [-9.611, 1.36, -5.767], [-5.764, 1.364, -5.778], [-1.919, 1.364, -5.772], [-11.538, 0.005, -5.767], [-7.687, 0.001, -5.771], [-3.844, 0.002, -5.77], [0.002, 0.002, -5.774], [-11.539, 4.08, -3.846], [-7.693, 4.08, -3.846], [-3.846, 4.08, -3.846], [0.0, 4.08, -3.846], [-9.616, 2.72, -3.846], [-5.77, 2.72, -3.846], [-1.923, 2.72, -3.846], [-13.462, 2.72, -3.846], [-9.616, 1.36, -1.923], [-5.77, 1.36, -1.923], [-1.923, 1.36, -1.923], [-13.462, 1.36, -1.923], [-7.693, 0.0, -1.923], [-3.846, 0.0, -1.923], [0.0, 0.0, -1.923], [-11.539, 0.0, -1.923], [-7.693, 4.08, 0.0], [-3.846, 4.08, 0.0], [0.0, 4.08, 0.0], [-11.539, 4.08, 0.0], [-5.77, 2.72, 0.0], [-1.923, 2.72, 0.0], [-13.462, 2.72, 0.0], [-9.616, 2.72, 0.0], [-5.77, 1.36, 1.923], [-1.923, 1.36, 1.923], [-13.462, 1.36, 1.923], [-9.616, 1.36, 1.923], [-3.846, 0.0, 1.923], [0.0, 0.0, 1.923], [-11.539, 0.0, 1.923], [-7.693, 0.0, 1.923], [-3.846, 4.08, 3.846], [0.0, 4.08, 3.846], [-11.539, 4.08, 3.846], [-7.693, 4.08, 3.846], [-1.923, 2.72, 3.846], [-13.462, 2.72, 3.846], [-9.616, 2.72, 3.846], [-5.77, 2.72, 3.846], [-1.924, 1.356, 5.765], [-13.462, 1.354, 5.77], [-9.621, 1.356, 5.771], [-5.778, 1.358, 5.772], [-0.001, -0.0, 5.766], [-11.542, -0.01, 5.78], [-7.701, -0.002, 5.774], [-3.851, 0.006, 5.763], [-3.85, 4.06, 7.665], [-1.92, 2.722, 7.685], [-15.385, 4.08, 7.689], [-7.706, 4.074, 7.701], [-5.782, 2.726, 7.696], [-11.552, 4.06, 7.709], [-9.62, 2.711, 7.703], [-13.474, 2.707, 7.699], [-3.865, 0.017, 9.56], [-1.931, 1.351, 9.604], [-15.39, 0.011, 9.607], [-9.645, 1.303, 9.608], [-5.778, 1.368, 9.618], [-11.567, 5.421, 9.63], [-13.464, 1.351, 9.629], [-7.672, 5.438, 9.633], [-3.849, 4.075, 11.495], [-9.658, 2.744, 11.492], [-15.379, 4.093, 11.518], [-1.918, 2.729, 11.525], [-7.676, 4.007, 11.531], [-13.483, 2.69, 11.568], [-11.588, 4.111, 11.587], [-5.736, 2.637, 11.62], [-3.846, 0.962, 11.919], [-8.818, 0.598, 11.931], [-15.216, 2.478, 13.466], [-15.316, 5.196, 13.651], [-2.455, 4.634, 13.632], [-7.519, 2.086, 13.662], [-10.262, 4.688, 13.675], [-5.02, 4.77, 13.693], [-12.813, 4.516, 13.707], [-12.762, 1.74, 13.7], [-10.133, 1.924, 13.746], [-2.308, 1.884, 13.78], [-7.628, 4.826, 13.795], [-4.97, 2.028, 13.848], [-1.145, 3.453, 15.555], [-14.012, 3.35, 15.587], [-11.445, 3.244, 15.565], [-8.878, 0.652, 15.577], [-8.88, 3.375, 15.567], [-6.299, 3.433, 15.583], [-6.301, 0.666, 15.594], [-3.701, 3.368, 15.596], [-3.709, 0.638, 15.62], [-11.439, 0.578, 15.616], [-13.983, 0.6, 15.691], [-1.147, 0.67, 15.727], [-5.015, 2.034, 17.454], [-5.01, 4.74, 17.479], [-2.449, 4.744, 17.511], [-2.445, 2.055, 17.496], [-10.141, 1.975, 17.466], [-10.148, 4.679, 17.464], [-7.583, 4.744, 17.46], [-7.579, 2.034, 17.456], [-15.266, 2.012, 17.517], [-15.268, 4.69, 17.52], [-12.703, 4.665, 17.494], [-12.705, 1.978, 17.498], [-6.297, 0.667, 19.322], [-3.735, 0.693, 19.34], [-3.737, 3.4, 19.37], [-1.171, 3.368, 19.39], [-11.424, 0.612, 19.337], [-8.862, 0.638, 19.32], [-8.86, 3.356, 19.352], [-6.3, 3.386, 19.354], [-1.168, 0.654, 19.365], [-13.986, 0.607, 19.36], [-13.984, 3.326, 19.388], [-11.421, 3.332, 19.371], [-5.018, 2.052, 21.227], [-5.004, 4.803, 21.217], [-2.448, 4.78, 21.233], [-2.467, 2.019, 21.241], [-10.141, 1.991, 21.216], [-10.143, 4.749, 21.216], [-7.576, 4.727, 21.204], [-7.576, 1.964, 21.214], [-15.276, 1.957, 21.244], [-15.256, 4.715, 21.243], [-12.702, 4.677, 21.247], [-12.711, 1.929, 21.235]]}, "structure_relaxed_in_r2scan": {"lattice_angstrom": [[0.0, 5.44, 0.0], [-15.386, 0.0, 0.0], [1.818, 2.615, 38.624]], "species": ["Cu", "Cu", "Cu", "Cu", "Cu", "Cu", "Cu", "Cu", "Cu", "Cu", "Cu", "Cu", "Cu", "Cu", "Au", "Au", "Au", "Au", "Au", "Cu", "Au", "Cu", "Cu", "Cu", "Si", "Si", "Si", "Si", "Si", "Si", "Si", "Si", "Si", "Si", "Si", "Si", "Si", "Si", "Si", "Si", "Si", "Si", "Si", "Si", "Si", "Si", "Si", "Si", "Si", "Si", "Si", "Si", "Si", "Si", "Si", "Si", "Si", "Si", "Si", "Si", "Si", "Si", "Si", "Si", "Si", "Si", "Si", "Si", "Si", "Si", "Si", "Si", "Si", "Si", "Si", "Si", "Si", "Si", "Si", "Si", "Si", "Si", "Si", "Si", "Si", "Si", "Si", "Si", "Si", "Si", "Si", "Si", "Si", "Si", "Si", "Si", "Si", "Si", "Si", "Si", "Si", "Si", "Si", "Si", "Si", "Si", "Si", "Si", "Si", "Si", "Si", "Si", "Si", "Si", "Si", "Si", "Si", "Si", "Si", "Si", "Si", "Si", "Si", "Si", "Si", "Si", "Si", "Si", "Cu", "Cu", "Cu", "Au", "Cu", "Au", "Au", "Au", "Cu", "Au", "Cu", "Au", "Cu", "Cu", "Cu", "Cu", "Cu", "Cu", "Cu", "Cu", "Cu", "Cu", "Cu", "Cu", "Cu", "Cu", "Cu", "Au", "Cu", "Au", "Cu", "Au", "Cu", "Au", "Cu", "Au", "Cu", "Au", "Cu", "Cu", "Cu", "Cu", "Cu", "Cu", "Cu", "Cu", "Cu", "Cu", "Cu", "Cu", "Cu", "Au", "Cu", "Au", "Cu", "Au", "Cu", "Au", "Cu", "Au", "Cu", "Au"], "cartesian_positions_angstrom": [[-2.994, 0.756, -15.654], [-8.102, 0.779, -15.658], [-10.668, 0.753, -15.668], [-13.224, 0.728, -15.607], [-0.439, 0.572, -15.52], [-5.528, 0.93, -15.507], [-5.561, 3.581, -15.477], [-13.19, 3.49, -15.495], [-0.403, 3.366, -15.474], [-8.141, 3.438, -15.493], [-2.977, 3.465, -15.468], [-10.653, 3.442, -15.498], [-14.513, 4.744, -13.741], [-6.822, 2.243, -13.709], [-1.825, 1.756, -13.631], [-4.115, 5.115, -13.629], [-14.416, 1.917, -13.637], [-6.953, 5.061, -13.642], [-11.884, 5.148, -13.64], [-4.372, 2.322, -13.579], [-9.401, 1.616, -13.595], [-11.888, 2.382, -13.548], [-1.558, 4.546, -13.517], [-9.422, 4.364, -13.438], [-5.766, 2.631, -11.579], [-15.38, 4.187, -11.587], [-13.491, 2.748, -11.526], [-7.652, 4.057, -11.525], [-11.541, 4.066, -11.506], [-3.874, 4.043, -11.495], [-1.901, 2.801, -11.479], [-9.606, 2.741, -11.476], [-5.771, 1.342, -9.625], [-15.377, 0.034, -9.627], [-13.463, 1.376, -9.621], [-7.68, 5.432, -9.617], [-1.917, 1.362, -9.62], [-3.849, 0.016, -9.617], [-11.546, 0.023, -9.615], [-9.603, 1.335, -9.6], [-5.765, 2.722, -7.712], [-15.384, 4.088, -7.715], [-13.459, 2.734, -7.7], [-1.921, 2.728, -7.7], [-9.614, 2.723, -7.694], [-3.842, 4.083, -7.702], [-11.536, 4.084, -7.7], [-7.69, 4.072, -7.698], [-13.462, 1.364, -5.777], [-9.614, 1.359, -5.771], [-5.767, 1.364, -5.78], [-1.92, 1.362, -5.775], [-11.538, 0.003, -5.773], [-7.69, 0.0, -5.775], [-3.845, 0.002, -5.774], [0.002, 0.0, -5.779], [-11.539, 4.08, -3.846], [-7.693, 4.08, -3.846], [-3.846, 4.08, -3.846], [0.0, 4.08, -3.846], [-9.616, 2.72, -3.846], [-5.77, 2.72, -3.846], [-1.923, 2.72, -3.846], [-13.462, 2.72, -3.846], [-9.616, 1.36, -1.923], [-5.77, 1.36, -1.923], [-1.923, 1.36, -1.923], [-13.462, 1.36, -1.923], [-7.693, 0.0, -1.923], [-3.846, 0.0, -1.923], [0.0, 0.0, -1.923], [-11.539, 0.0, -1.923], [-7.693, 4.08, 0.0], [-3.846, 4.08, 0.0], [0.0, 4.08, 0.0], [-11.539, 4.08, 0.0], [-5.77, 2.72, 0.0], [-1.923, 2.72, 0.0], [-13.462, 2.72, 0.0], [-9.616, 2.72, 0.0], [-5.77, 1.36, 1.923], [-1.923, 1.36, 1.923], [-13.462, 1.36, 1.923], [-9.616, 1.36, 1.923], [-3.846, 0.0, 1.923], [0.0, 0.0, 1.923], [-11.539, 0.0, 1.923], [-7.693, 0.0, 1.923], [-3.846, 4.08, 3.846], [0.0, 4.08, 3.846], [-11.539, 4.08, 3.846], [-7.693, 4.08, 3.846], [-1.923, 2.72, 3.846], [-13.462, 2.72, 3.846], [-9.616, 2.72, 3.846], [-5.77, 2.72, 3.846], [-1.924, 1.361, 5.774], [-13.47, 1.36, 5.779], [-9.629, 1.356, 5.767], [-5.776, 1.357, 5.771], [-0.003, -0.002, 5.773], [-11.55, -0.008, 5.782], [-7.704, 0.005, 5.768], [-3.849, 0.005, 5.768], [-3.857, 4.065, 7.677], [-1.925, 2.725, 7.7], [-15.392, 4.084, 7.704], [-7.71, 4.071, 7.681], [-5.789, 2.728, 7.688], [-11.56, 4.063, 7.709], [-9.628, 2.718, 7.687], [-13.48, 2.707, 7.717], [-3.885, 0.024, 9.572], [-1.944, 1.358, 9.625], [-15.4, 0.009, 9.63], [-9.647, 1.308, 9.577], [-5.804, 1.37, 9.605], [-11.567, 5.424, 9.629], [-13.472, 1.354, 9.653], [-7.69, 5.43, 9.604], [-3.904, 4.059, 11.509], [-9.668, 2.737, 11.465], [-15.393, 4.081, 11.537], [-1.962, 2.755, 11.54], [-7.708, 3.997, 11.508], [-13.469, 2.708, 11.582], [-11.57, 4.112, 11.58], [-5.771, 2.631, 11.614], [-3.798, 0.923, 11.924], [-8.808, 0.612, 11.937], [-15.205, 2.52, 13.513], [-15.301, 5.25, 13.638], [-2.429, 4.629, 13.655], [-7.496, 2.092, 13.642], [-10.25, 4.696, 13.661], [-5.0, 4.788, 13.714], [-12.812, 4.501, 13.723], [-12.778, 1.714, 13.709], [-10.131, 1.934, 13.734], [-2.279, 1.868, 13.795], [-7.61, 4.829, 13.79], [-4.941, 2.041, 13.844], [-1.133, 3.462, 15.573], [-13.999, 3.35, 15.608], [-11.434, 3.243, 15.558], [-8.873, 0.664, 15.567], [-8.872, 3.374, 15.55], [-6.289, 3.437, 15.583], [-6.292, 0.678, 15.592], [-3.685, 3.374, 15.597], [-3.69, 0.644, 15.64], [-11.435, 0.574, 15.61], [-13.979, 0.585, 15.711], [-1.137, 0.664, 15.742], [-5.004, 2.037, 17.455], [-5.009, 4.744, 17.472], [-2.44, 4.747, 17.505], [-2.438, 2.061, 17.508], [-10.139, 1.972, 17.461], [-10.136, 4.678, 17.445], [-7.577, 4.752, 17.459], [-7.577, 2.041, 17.435], [-15.258, 2.006, 17.508], [-15.262, 4.684, 17.541], [-12.698, 4.664, 17.49], [-12.693, 1.977, 17.497], [-6.29, 0.681, 19.307], [-3.729, 0.685, 19.328], [-3.733, 3.416, 19.368], [-1.165, 3.361, 19.396], [-11.419, 0.601, 19.323], [-8.856, 0.643, 19.302], [-8.853, 3.355, 19.339], [-6.292, 3.378, 19.341], [-1.163, 0.658, 19.365], [-13.975, 0.614, 19.356], [-13.975, 3.313, 19.388], [-11.412, 3.343, 19.36], [-5.01, 2.06, 21.209], [-5.003, 4.812, 21.206], [-2.437, 4.781, 21.234], [-2.472, 2.017, 21.226], [-10.137, 1.996, 21.184], [-10.138, 4.758, 21.2], [-7.57, 4.724, 21.165], [-7.571, 1.958, 21.203], [-15.274, 1.951, 21.248], [-15.246, 4.714, 21.226], [-12.7, 4.668, 21.24], [-12.698, 1.924, 21.226]]}}, {"contact_face": "(110)", "contact_strains_percent": [3.0, 3.0], "area_angstrom2": 62.8, "formula": "Au15Cu46Si75", "electron_barrier_eV": 0.58, "hole_barrier_eV": 0.54, "interface_energy_J_per_m2": 0.91, "rough_electron_barriers_at_the_semiconductors_upper_and_lower_faces_from_the_field_in_its_middle_eV": [0.53, 0.63], "k_mesh": [4, 4, 1], "largest_force_eV_per_angstrom": 0.045, "relaxation_settled": true, "thickest_mixed_layer_angstrom": 0.7, "contact_atoms": 61, "contact_atoms_over_3.6_angstrom_from_the_semiconductors": 36, "structure_from_the_learned_potential": {"lattice_angstrom": [[3.846, 5.44, 0.0], [-7.693, 5.44, 0.0], [0.256, -1.616, 36.755]], "species": ["Cu", "Au", "Au", "Au", "Cu", "Cu", "Cu", "Cu", "Cu", "Cu", "Cu", "Cu", "Au", "Cu", "Cu", "Cu", "Au", "Si", "Si", "Si", "Au", "Si", "Si", "Si", "Si", "Si", "Si", "Si", "Si", "Si", "Si", "Si", "Si", "Si", "Si", "Si", "Si", "Si", "Si", "Si", "Si", "Si", "Si", "Si", "Si", "Si", "Si", "Si", "Si", "Si", "Si", "Si", "Si", "Si", "Si", "Si", "Si", "Si", "Si", "Si", "Si", "Si", "Si", "Si", "Si", "Si", "Si", "Si", "Si", "Si", "Si", "Si", "Si", "Si", "Si", "Si", "Si", "Si", "Si", "Si", "Si", "Si", "Si", "Si", "Si", "Si", "Si", "Si", "Si", "Si", "Si", "Cu", "Si", "Si", "Cu", "Cu", "Cu", "Cu", "Cu", "Cu", "Cu", "Au", "Au", "Cu", "Cu", "Au", "Cu", "Cu", "Cu", "Cu", "Cu", "Cu", "Cu", "Cu", "Cu", "Au", "Au", "Au", "Cu", "Cu", "Cu", "Cu", "Cu", "Cu", "Cu", "Cu", "Cu", "Au", "Au", "Au", "Cu", "Cu", "Cu", "Cu", "Cu", "Cu"], "cartesian_positions_angstrom": [[-6.4, 5.925, -14.797], [-3.771, 6.802, -14.751], [-2.529, 3.207, -14.675], [2.604, 5.013, -14.693], [0.036, 4.129, -14.636], [-1.195, 7.636, -14.62], [-4.591, 4.526, -13.591], [1.896, 2.709, -13.598], [-3.095, 9.052, -13.58], [-0.601, 1.869, -13.43], [-1.762, 5.447, -13.323], [0.742, 6.378, -13.295], [-6.358, 5.964, -12.211], [-1.078, 7.667, -12.126], [-3.637, 6.585, -12.142], [2.651, 5.103, -11.963], [0.091, 4.08, -11.874], [-2.016, 2.519, -11.672], [-3.658, 4.209, -11.532], [-5.466, 8.247, -11.302], [-3.045, 8.866, -10.97], [-0.04, 5.411, -9.808], [-1.934, 6.901, -9.76], [1.894, 6.76, -9.647], [0.014, -0.002, -9.66], [-3.788, 5.449, -9.533], [-5.741, 6.787, -9.493], [-0.028, 4.122, -7.775], [-1.91, 8.151, -7.727], [-1.902, 2.692, -7.709], [-3.826, 9.531, -7.697], [-3.821, 4.044, -7.658], [1.913, 2.78, -7.642], [-1.918, 6.802, -5.781], [-5.769, 6.81, -5.759], [-1.916, 1.352, -5.773], [-3.843, 5.444, -5.764], [0.008, 0.006, -5.763], [-0.004, 5.436, -5.795], [-3.846, 4.08, -3.846], [-3.846, 9.519, -3.846], [0.0, 4.08, -3.846], [-1.923, 8.159, -3.846], [1.923, 2.72, -3.846], [-1.923, 2.72, -3.846], [-1.923, 6.8, -1.923], [-5.77, 6.8, -1.923], [-1.923, 1.36, -1.923], [-3.846, 5.44, -1.923], [0.0, 0.0, -1.923], [0.0, 5.44, -1.923], [-3.846, 4.08, 0.0], [-3.846, 9.519, 0.0], [0.0, 4.08, 0.0], [-1.923, 8.159, 0.0], [1.923, 2.72, 0.0], [-1.923, 2.72, 0.0], [-1.923, 6.8, 1.923], [-5.77, 6.8, 1.923], [-1.923, 1.36, 1.923], [-3.846, 5.44, 1.923], [0.0, 0.0, 1.923], [0.0, 5.44, 1.923], [-3.846, 4.08, 3.846], [-3.846, 9.519, 3.846], [0.0, 4.08, 3.846], [-1.923, 8.159, 3.846], [1.923, 2.72, 3.846], [-1.923, 2.72, 3.846], [-1.916, 6.801, 5.751], [-5.768, 6.792, 5.771], [-1.942, 1.357, 5.79], [-3.836, 5.44, 5.79], [-0.009, 0.005, 5.771], [-0.013, 5.432, 5.753], [-1.898, 8.209, 7.627], [-0.041, 4.021, 7.629], [-3.849, 9.515, 7.688], [1.914, 2.718, 7.69], [-3.825, 4.114, 7.76], [-1.96, 2.677, 7.763], [-1.89, 6.865, 9.535], [-0.049, 5.356, 9.542], [-3.834, 10.841, 9.636], [-5.798, 6.828, 9.637], [-3.831, 5.547, 9.669], [1.89, 6.677, 9.67], [-1.786, 8.36, 11.386], [-0.16, 3.848, 11.389], [-3.841, 9.505, 11.611], [1.904, 2.72, 11.618], [-0.988, 6.099, 11.774], [-3.994, 4.788, 11.902], [-1.781, 1.972, 11.908], [-0.081, 8.149, 12.982], [1.115, 5.053, 13.007], [-1.856, 4.046, 12.994], [-3.054, 7.167, 13.013], [-5.448, 6.4, 13.053], [-0.334, 0.372, 13.064], [-4.817, 8.83, 14.013], [0.397, 2.591, 14.237], [-2.33, 9.621, 14.221], [-3.651, 5.11, 14.282], [-2.134, 1.661, 14.296], [-0.969, 6.101, 14.376], [1.003, 4.793, 15.572], [-2.94, 7.422, 15.564], [-5.488, 6.534, 15.563], [-0.341, 8.356, 15.584], [-1.589, 3.847, 15.601], [-0.287, 0.252, 15.578], [-2.252, 9.72, 16.8], [0.317, 2.506, 16.834], [-0.969, 6.098, 16.921], [-4.811, 8.836, 16.795], [1.603, 7.021, 16.892], [-3.538, 5.186, 16.869], [-5.464, 6.582, 18.118], [-2.899, 7.467, 18.14], [0.967, 4.742, 18.169], [3.521, 5.66, 18.148], [-0.337, 8.355, 18.152], [-1.615, 3.832, 18.19], [-4.816, 8.847, 19.435], [1.596, 7.002, 19.489], [-3.534, 5.199, 19.438], [0.319, 2.489, 19.458], [-0.97, 6.083, 19.494], [-2.255, 9.744, 19.392], [3.51, 5.673, 20.751], [-5.44, 6.576, 20.68], [-1.596, 3.814, 20.79], [0.955, 4.746, 20.79], [-2.906, 7.474, 20.698], [-0.328, 8.364, 20.697]]}, "structure_relaxed_in_r2scan": {"lattice_angstrom": [[3.846, 5.44, 0.0], [-7.693, 5.44, 0.0], [0.269, -1.582, 36.728]], "species": ["Cu", "Au", "Au", "Au", "Cu", "Cu", "Cu", "Cu", "Cu", "Cu", "Cu", "Cu", "Au", "Cu", "Cu", "Cu", "Au", "Si", "Si", "Si", "Au", "Si", "Si", "Si", "Si", "Si", "Si", "Si", "Si", "Si", "Si", "Si", "Si", "Si", "Si", "Si", "Si", "Si", "Si", "Si", "Si", "Si", "Si", "Si", "Si", "Si", "Si", "Si", "Si", "Si", "Si", "Si", "Si", "Si", "Si", "Si", "Si", "Si", "Si", "Si", "Si", "Si", "Si", "Si", "Si", "Si", "Si", "Si", "Si", "Si", "Si", "Si", "Si", "Si", "Si", "Si", "Si", "Si", "Si", "Si", "Si", "Si", "Si", "Si", "Si", "Si", "Si", "Si", "Si", "Si", "Si", "Cu", "Si", "Si", "Cu", "Cu", "Cu", "Cu", "Cu", "Cu", "Cu", "Au", "Au", "Cu", "Cu", "Au", "Cu", "Cu", "Cu", "Cu", "Cu", "Cu", "Cu", "Cu", "Cu", "Au", "Au", "Au", "Cu", "Cu", "Cu", "Cu", "Cu", "Cu", "Cu", "Cu", "Cu", "Au", "Au", "Au", "Cu", "Cu", "Cu", "Cu", "Cu", "Cu"], "cartesian_positions_angstrom": [[-6.407, 5.918, -14.796], [-3.761, 6.788, -14.744], [-2.521, 3.211, -14.67], [2.604, 5.005, -14.688], [0.052, 4.129, -14.629], [-1.18, 7.624, -14.616], [-4.586, 4.529, -13.58], [1.905, 2.698, -13.603], [-3.084, 9.041, -13.582], [-0.589, 1.872, -13.43], [-1.74, 5.444, -13.324], [0.736, 6.394, -13.289], [-6.378, 5.94, -12.216], [-1.139, 7.648, -12.119], [-3.635, 6.573, -12.142], [2.649, 5.059, -11.988], [0.112, 4.102, -11.862], [-1.993, 2.59, -11.675], [-3.718, 4.184, -11.506], [-5.509, 8.194, -11.315], [-3.092, 8.877, -10.958], [-0.036, 5.428, -9.804], [-1.949, 6.886, -9.767], [1.913, 6.773, -9.665], [0.033, 0.006, -9.64], [-3.804, 5.438, -9.515], [-5.742, 6.789, -9.46], [-0.027, 4.125, -7.779], [-1.918, 8.143, -7.734], [-1.895, 2.689, -7.708], [-3.826, 9.537, -7.684], [-3.822, 4.032, -7.648], [1.914, 2.791, -7.621], [-1.918, 6.803, -5.786], [-5.766, 6.808, -5.752], [-1.918, 1.353, -5.771], [-3.84, 5.439, -5.762], [0.007, 0.008, -5.76], [-0.004, 5.435, -5.798], [-3.846, 4.08, -3.846], [-3.846, 9.519, -3.846], [0.0, 4.08, -3.846], [-1.923, 8.159, -3.846], [1.923, 2.72, -3.846], [-1.923, 2.72, -3.846], [-1.923, 6.8, -1.923], [-5.77, 6.8, -1.923], [-1.923, 1.36, -1.923], [-3.846, 5.44, -1.923], [0.0, 0.0, -1.923], [0.0, 5.44, -1.923], [-3.846, 4.08, 0.0], [-3.846, 9.519, 0.0], [0.0, 4.08, 0.0], [-1.923, 8.159, 0.0], [1.923, 2.72, 0.0], [-1.923, 2.72, 0.0], [-1.923, 6.8, 1.923], [-5.77, 6.8, 1.923], [-1.923, 1.36, 1.923], [-3.846, 5.44, 1.923], [0.0, 0.0, 1.923], [0.0, 5.44, 1.923], [-3.846, 4.08, 3.846], [-3.846, 9.519, 3.846], [0.0, 4.08, 3.846], [-1.923, 8.159, 3.846], [1.923, 2.72, 3.846], [-1.923, 2.72, 3.846], [-1.919, 6.801, 5.746], [-5.768, 6.794, 5.774], [-1.94, 1.359, 5.793], [-3.838, 5.436, 5.792], [-0.009, 0.002, 5.774], [-0.012, 5.433, 5.748], [-1.899, 8.204, 7.619], [-0.039, 4.025, 7.621], [-3.848, 9.515, 7.691], [1.912, 2.72, 7.694], [-3.828, 4.113, 7.758], [-1.957, 2.677, 7.763], [-1.894, 6.861, 9.518], [-0.052, 5.361, 9.524], [-3.828, 10.836, 9.637], [-5.804, 6.834, 9.639], [-3.839, 5.541, 9.669], [1.895, 6.682, 9.675], [-1.784, 8.36, 11.362], [-0.171, 3.841, 11.358], [-3.834, 9.495, 11.616], [1.896, 2.737, 11.622], [-0.986, 6.096, 11.777], [-4.04, 4.816, 11.928], [-1.742, 1.949, 11.938], [-0.091, 8.165, 12.981], [1.072, 5.02, 13.029], [-1.855, 4.031, 12.999], [-3.023, 7.172, 13.032], [-5.46, 6.42, 13.072], [-0.335, 0.348, 13.09], [-4.82, 8.83, 14.036], [0.39, 2.587, 14.233], [-2.332, 9.616, 14.213], [-3.656, 5.109, 14.292], [-2.149, 1.652, 14.302], [-0.972, 6.099, 14.375], [1.014, 4.797, 15.577], [-2.955, 7.416, 15.568], [-5.491, 6.542, 15.584], [-0.324, 8.354, 15.587], [-1.603, 3.843, 15.611], [-0.285, 0.248, 15.602], [-2.243, 9.706, 16.792], [0.31, 2.515, 16.839], [-0.966, 6.097, 16.911], [-4.813, 8.839, 16.8], [1.609, 7.017, 16.9], [-3.543, 5.193, 16.871], [-5.455, 6.592, 18.125], [-2.892, 7.471, 18.135], [0.963, 4.748, 18.173], [3.528, 5.662, 18.16], [-0.33, 8.352, 18.151], [-1.625, 3.843, 18.198], [-4.811, 8.862, 19.421], [1.599, 7.012, 19.48], [-3.522, 5.205, 19.428], [0.319, 2.498, 19.447], [-0.962, 6.097, 19.478], [-2.242, 9.75, 19.376], [3.531, 5.688, 20.73], [-5.427, 6.59, 20.663], [-1.57, 3.84, 20.785], [0.959, 4.758, 20.78], [-2.89, 7.489, 20.685], [-0.324, 8.379, 20.688]]}}], "run_times": ["structure search with the learned potential PET-MAD, 4 runs (92 to 190 atoms): 549 to 1,883 s each on 16 vCPUs (AMD EPYC).", "r²SCAN relaxation in our DFT code, 4 runs (92 to 190 atoms): 84 to 451 s each on 16 vCPUs (AMD EPYC, Intel Xeon).", "r²SCAN single point in our DFT code (188 atoms): 2,536 s on 16 vCPUs (AMD EPYC).", "r²SCAN single point in our DFT code, 3 runs (92 to 190 atoms): 95 to 471 s each on 16 vCPUs (AMD EPYC, Intel Xeon)."]}